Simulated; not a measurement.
{"formula": "LiVO2(IO3)2", "space_group": "P2_1/c", "property": "band gap", "method": {"name": "HSE06, without phonons or spin–orbit coupling, but for the values that name the coupling", "program": "dft"}, "notes": ["HSE06's band edges were sought on its k-mesh, at points where the ground state's bands lie at or near their edges, and where its own levels pointed to a narrower gap. So a place that symmetry doesn't fix is usually taken from those bands, and is only rough.", "The change that spin–orbit coupling makes to the gap is from HSE06 made self-consistent with it.", "Coordinates of k are in the reciprocal axes of the conventional cell."], "values": {"band_gap_eV": 4.18, "gap_type": "indirect", "valence_top_at": "zone-boundary point k = (0.5, 0, 0)", "conduction_bottom_at": "Γ", "least_direct_gap_eV": 4.23, "least_direct_gap_at": "near k = (0.21, 0.12, −0.23)", "band_gap_with_spin_orbit_eV": 4.16, "least_direct_gap_with_spin_orbit_eV": 4.21}, "structure": {"cell": {"a": 10.007, "b": 5.183, "c": 13.721, "beta": 118.45}, "sites": [["Li", "4e", 0.2388, 0.2345, 0.4349], ["V", "4e", 0.2684, 0.7224, 0.0498], ["I", "4e", 0.0735, 0.1852, 0.1681], ["I", "4e", 0.4174, 0.7033, 0.329], ["O", "4e", 0.0793, 0.0687, 0.2932], ["O", "4e", 0.1167, 0.5545, 0.4341], ["O", "4e", 0.1533, 0.0172, 0.529], ["O", "4e", 0.1877, 0.5744, 0.6567], ["O", "4e", 0.3079, 0.0769, 0.8249], ["O", "4e", 0.3613, 0.6208, 0.9855], ["O", "4e", 0.3921, 0.0941, 0.0779], ["O", "4e", 0.4258, 0.6329, 0.1983]], "relaxed_in": "r²SCAN", "starting_structure": "a measured one from the Crystallography Open Database"}, "ground_state": {"method": "r²SCAN", "program": "dft", "energy_above_hull_meV_per_atom": 0, "band_gap_eV": 3.05, "band_gap_with_spin_orbit_eV": 3.04, "magnetic_order": "none"}, "notes_on_the_results": {"on_the_method": {"known_error": "In our tests on 35 oxides of early transition metals to which it gave over 4 eV, HSE06's gap was always wider than the measured one, mostly an edge of absorption, by 1.0 eV on average."}}, "run_times": {"this_property": ["HSE06 single point with band energies, 2 runs (48 atoms): 52 s (12 k-points, bands at 7 k-points) and 60 s (8 k-points, bands at 2 k-points) on 16 vCPUs.", "HSE06+SOC single point with band energies (48 atoms, 8 k-points, bands at 2 k-points): 7.0 min on 32 vCPUs (Intel Xeon).", "Together these used 4.2 vCPU-hours."]}}